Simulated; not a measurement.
{"formula": "Ag3ZrS4", "space_group": "P-43m", "property": "relaxed structure and formation energy", "method": {"name": "r²SCAN+rVV10", "program": "dft"}, "notes": ["A learned potential took the relaxation's first steps, and DFT finished it. No distortion of lower symmetry was looked for, except any that an order of spins or orbitals brings, so the crystal may be unstable against one.", "The hull is built from a list of measured and predicted phases of these elements, in the same method. Most of those were relaxed by a learned potential and then loosely by DFT, which in a few left the potential's cell as it was.", "In our tests the cohesive energies of 22 transition metals missed by 0.4 eV per atom on average, and a compound carries its elements' errors in proportion.", "The states at the Fermi level are averaged over about 0.1 eV.", "Our list of phases has no other structure of this formula, so none was compared."], "structure": {"cell": {"a": 6.039}, "sites": [["Ag", "3c", 0, 0.5, 0.5], ["Zr", "1b", 0.5, 0.5, 0.5], ["S", "4e", 0.2686, 0.2686, 0.2686]], "relaxed_in": "r²SCAN+rVV10", "before_relaxation": {"source": "a guess, made by putting other elements into a known structure and scaling its cell", "space_group": "P-43m", "cell": {"a": 6.041}, "sites": [["Ag", "3c", 0, 0.5, 0.5], ["Zr", "1b", 0.5, 0.5, 0.5], ["S", "4e", 0.2809, 0.2809, 0.2809]]}}, "values": {"formation_energy_eV_per_atom": -0.537, "energy_above_hull_meV_per_atom": 223, "cohesive_energy_eV_per_atom": 4.01, "band_gap_eV": 0.0, "states_at_fermi_level_per_eV_per_atom": 0.76, "unenhanced_sommerfeld_coefficient_mJ_per_K2_per_mol_of_atoms": 1.78, "density_g_per_cm3": 4.09, "volume_Å3_per_atom": 27.54, "magnetic_order": "none", "dimensions_of_bonding": 3, "is_polar": false, "nearest_neighbours_Å": {"Zr–S": 2.42, "Ag–S": 2.56}, "neighbours": {"Ag": "4 S at 2.56 Å and 2 Zr at 3.02 Å [AgS₄ tetrahedron, angles 101 to 114°]", "Zr": "4 S at 2.42 Å and 6 Ag at 3.02 Å [ZrS₄ tetrahedron]", "S": "1 Zr at 2.42 Å and 3 Ag at 2.56 Å"}, "lowest_mixture_of_other_formulas": [{"formula": "ZrS3", "space_group": "P2_1/m", "share_of_atoms": 0.5, "formation_energy_eV_per_atom": -1.439, "structure_is_from": "the Materials Project"}, {"formula": "Ag2S", "space_group": "P2_1/c", "share_of_atoms": 0.375, "formation_energy_eV_per_atom": -0.107, "structure_is_from": "the Materials Project"}, {"formula": "Ag", "share_of_atoms": 0.125}], "energy_above_that_mixture_meV_per_atom": 223}, "notes_on_the_results": {"notes": ["Through its 4 S, Ag shares edges with 2 Zr, and corners with 8 Ag (Ag–S–Ag 113°). Through its 4 S, Zr shares edges with 6 Ag.", "The formation energy is relative to fcc Ag, ω-Zr (lower in r²SCAN+rVV10 than its usual form) and orthorhombic S₈.", "No lower state came from starting with parallel or opposed spins. The first, coarse run had moments, which died in the relaxation."], "on_the_method": {"known_error": "On compounds with a large volume per atom in our tests, it missed measured formation enthalpies by 0.06 eV per atom and volumes by 1.7% on average. Its competing phases and elements may have used any of our builds. Put on one zero, their energies agreed within 0.13 meV per atom in nine of ten, but about one magnetic run in fifty ended in another state."}}, "run_times": {"relaxation_and_ground_state": ["The learned potential PET-MAD, first guess at the structure, which DFT may not use (8 atoms): 14 s on 4 vCPUs (AMD EPYC).", "r²SCAN+rVV10 single point, 7 runs (8 atoms): from 6 s (128 k-points, light settings) to 14 s (128 k-points, spin-polarised, light settings) on 4 vCPUs (AMD EPYC), summing to 71 s.", "r²SCAN+rVV10 single point, 2 runs (16 atoms, spin-polarised, light settings): 9 s (4×4×4 k-mesh) and 11 s (64 k-points) on 16 vCPUs (AMD EPYC).", "r²SCAN+rVV10 relaxation, 2 runs (8 atoms, 256 k-points, spin-polarised, 5 steps): 11 s each on 16 vCPUs (AMD EPYC).", "r²SCAN+rVV10 single point with band energies (8 atoms, 256 k-points, bands at 72 k-points): 11 s on 16 vCPUs (AMD EPYC).", "Together these used 20 vCPU-minutes."]}}